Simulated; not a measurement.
{"formula": "Ba2(OH)2ICl", "space_group": "P3m1", "property": "effective masses", "method": {"name": "r²SCAN without spin–orbit coupling or phonons, as the bare bands' conductivity masses, averaged over each edge's carriers at 300 K", "program": "The DFT code and BoltzTraP2 26.3.1", "known_error": "In our tests against HSE06 with spin–orbit coupling, r²SCAN's mean masses were 8% off for the electrons of 12 semiconductors and 13% off for the holes of nine, which were mostly too light."}, "notes": ["A carrier's mass is the harmonic mean over directions.", "The distance to the next band is the least at one k-point, among the states within 0.1 eV of the edge.", "Spin–orbit coupling on its heavy atoms can change the masses markedly.", "Values are capped at 50 mₑ. A heavier mass is only rough, and the interpolation's noise can make it far too light.", "The remaining notes are on the crystal's structure and ground state.", "The gap in r²SCAN is typically 20 to 30% too narrow, by our tests.", "With spin–orbit coupling a gap in r²SCAN is usually too narrow, so it needn't be nearer the real one than the gap without."], "values": {"electron_mass_mₑ": 0.47, "electron_masses_by_direction_mₑ": {"in the ab plane": 0.51, "along c": 0.41}, "electron_density_of_states_mass_mₑ": 0.46, "effective_density_of_conduction_states_at_300_K_per_cm3": 7.9e+18, "conduction_bottom_at": "Γ", "distance_to_the_next_conduction_band_eV": 0.81, "hole_mass_mₑ": 2.1, "hole_masses_by_direction_mₑ": {"in the ab plane": 1.4, "along c": "over 50"}, "hole_density_of_states_mass_mₑ": 4.8, "effective_density_of_valence_states_at_300_K_per_cm3": 2.6e+20, "valence_top_at": "A", "distance_to_the_next_valence_band_eV": 0.0}, "structure": {"cell": {"a": 4.493, "c": 11.108}, "sites": [["Ba", "1a", 0, 0, 0], ["Ba", "1b", "1/3", "2/3", 0.4606], ["O", "1c", "2/3", "1/3", 0.4026], ["O", "1c", "2/3", "1/3", 0.9416], ["H", "1c", "2/3", "1/3", 0.3156], ["H", "1c", "2/3", "1/3", 0.8544], ["I", "1a", 0, 0, 0.6792], ["Cl", "1b", "1/3", "2/3", 0.174]], "relaxed_in": "r²SCAN", "starting_structure": "a calculated one from the Open Quantum Materials Database"}, "ground_state": {"method": "r²SCAN", "program": "dft", "energy_above_hull_meV_per_atom": 25, "magnetic_order": "none"}, "notes_on_the_results": {"notes": ["The valence band comes within 0.02 eV of its top at Γ too.", "Holes, whose edge lies at A: 1.41 mₑ in the ab plane and 13000 along c, with a harmonic mean of 2.11. Their band comes within 0.02 eV of that edge at Γ, where the gap counts as direct. Their density-of-states mass, with all bands and valleys, is 4.80 mₑ. Two bands meet at the edge, to within 5 meV."]}, "run_times": {"this_property": ["r²SCAN single point with band energies, 4 runs (8 atoms, 50 k-points): from 16 s (bands at 31 k-points) to 25 s (bands at 90 k-points) on 4 vCPUs (Intel Xeon), summing to 81 s.", "r²SCAN single point with band energies, 2 runs (8 atoms, 50 k-points, bands at 320 k-points): 7 to 17 s each on 16 vCPUs.", "BoltzTraP2, band interpolation and Boltzmann transport (8 atoms, 3 bands, 239 irreducible k-points): 10 s on 4 vCPUs (AMD EPYC).", "Together these used 12 vCPU-minutes."]}}